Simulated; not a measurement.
{"material": "amorphous SiO₂/largely crystalline HfO₂ with an oxide layer of 50% Pm and 50% Zr, at 3.6×10¹⁴ cations/cm²", "family": "thinner and thicker dipole layers between amorphous silica and largely crystalline hafnia", "design": {"dopant": "Pm", "codopant": "Zr", "share": 50, "cations": 4}, "added_cations_1e14_per_cm2": {"Pm": 1.81, "Zr": 1.81}, "method": "Learned potentials made this structure. NEP89 quenched the two films, and PET-MAD relaxed them, and then, with every mass set to 25 u, melted the middle of the stack at 5000 K, held it at 3200 K for 4.5 ps, cooled it to 1400 K in 9 ps and then to 100 K, and relaxed it. r²SCAN in our DFT code at 500 eV (PAW, Γ point, dipole correction) then relaxed it for up to 12 steps, towards 0.12 eV/Å. Atoms tagged 0 stayed where the potentials put them, and those tagged 2 moved as one body. The undoped stacks' and crystalline oxides' values were calculated beforehand in our DFT code, with the same PAW files. A threshold shift is the vacuum step of a blank, which is the same stack with a layer of HfO₂, less this stack's. The learned potential is poor for open 4f shells, so it melted La in place of Pm, and only the DFT relaxation tells the two apart. There Pm is trivalent, with its 4f electrons held in the core, so their levels are left out of the gap. The blank's layer has as many cations as this one. What HSE06 adds to the blank is taken from a blank with eight. No cell was tested for whether bonds still join the silica to the hafnia.", "check_against_measurements": "At this dose the method failed its check. With La, Al and Y, mean shifts from the blank were 0.165 V off, where predicting no shift gives 0.166, though the three came out in the measured order. From the stack with no layer, which wasn't the check's zero, they were 0.05 V off. The measured values were interpolated or scaled from other doses, and the other elements and quantities are unchecked at this one. No measured shift was compared for Pm. No measured shift was compared for Zr.", "limits": "There is no silicon channel, gate metal or fixed charge, and the layer was put at the interface by hand. The potentials have no explicit long-range electrostatics. PET-MAD's energies favour large dipoles more than r²SCAN's do, so it probably exaggerates differences between layers. The slab's free faces can set its gap. The melt's height is fixed by an assumed volume for each oxide, which the added thickness mostly repeats.", "note": "This is one small glass. Its step scatters from glass to glass by 0.6 to 1.2 V, depending on the layer, so only the mean of many is a prediction. A state's shares are as our DFT code divides it among the atoms, and another division would give other shares.", "caution": "Some of these results are doubtful; see the notes after them.", "zero_of_the_shifts": "The blank only adds HfO₂ to HfO₂, which should shift nothing, yet its vacuum step lies 0.21 ± 0.05 V from that of the stack with no layer, for an unknown cause. So the zero of these shifts is unsure by about that much, and those from the blank were mostly more negative than the measured ones.", "threshold_shift_of_all_cells_V": {"mean": -0.258, "standard_error": 0.069, "cells": 127, "mean_from_the_stack_with_no_layer": -0.045}, "r2SCAN": {"vacuum_step_hafnia_less_silica_eV": -0.323, "slab_gap_eV": 4.05, "highest_filled_state_shares": {"O": 0.95, "Si": 0.0, "Hf": 0.04, "Zr": 0.0, "Pm": 0.01}, "lowest_empty_state_shares": {"O": 0.66, "Si": 0.29, "Hf": 0.01, "Zr": 0.02, "Pm": 0.02}, "threshold_shift_V": -0.759, "largest_force_left_eV_per_angstrom": 0.092, "dopants": {"Pm": {"effective_coordination_number": 5.68, "oxygen_bond_angstrom": 2.366, "share_of_its_oxygens_on_Si": 0.45, "share_of_its_oxygens_on_Hf": 0.64}, "Zr": {"effective_coordination_number": 5.68, "oxygen_bond_angstrom": 2.084, "share_of_its_oxygens_on_Si": 0.42, "share_of_its_oxygens_on_Hf": 0.67}}, "Si_O_Si_bridges": 41, "oxygens_on_one_Si": 13, "O_O_bonds": 0}, "structure_from_the_learned_potentials": {"cell_angstrom": [10.5, 10.5, 28.0], "elements": "O O Si Si Si Si O Si O O O Si O O O O O O O O Si Si Si Si O O O O O O O Si O O O O O O Si O Si O O O Si Si Si Si O O Si Si Si O O O Si O O O O O O Si Si Si O O O O O O Hf O O O Hf O Hf O O Hf Hf O Hf O O O O Hf O Hf Hf O O O O O O O O O O O O O O O O Hf O O Hf Hf O Hf O O O O Hf Hf Hf O Hf Hf Hf Hf O O O O O O Hf O O O O Hf Hf O O Hf O Zr O Pm O O O Zr O Pm O", "tags": "01000011111001110101001001000010001001101101101111101111101100010011000011211122222122212221112211222121211111121222211212121221121122211211212111111111111", "positions_angstrom": [[1.488, 1.186, 7.078], [3.604, 1.689, 9.669], [5.208, 3.607, 6.422], [2.001, 6.512, 8.643], [0.108, 1.765, 7.772], [2.524, 10.424, 6.852], [8.745, 3.621, 11.881], [7.738, 2.058, 15.428], [6.184, 6.344, 16.754], [2.736, 0.695, 12.847], [7.229, 3.788, 17.676], [10.142, 4.735, 8.072], [2.964, 9.984, 8.371], [7.42, 8.239, 10.816], [4.354, 10.1, 10.808], [8.219, 1.308, 14.081], [0.076, 7.246, 5.278], [5.414, 0.104, 13.153], [6.92, 10.474, 6.291], [5.36, 2.141, 11.425], [5.449, 0.636, 6.624], [6.545, 5.991, 6.564], [4.062, 2.879, 10.721], [3.738, 6.014, 6.287], [5.057, 3.62, 8.039], [6.836, 4.25, 10.126], [7.717, 6.801, 5.808], [5.443, 2.107, 5.945], [2.614, 6.814, 5.454], [1.752, 9.341, 5.92], [8.869, 7.656, 13.024], [5.653, 4.68, 9.102], [9.348, 0.839, 7.263], [1.266, 7.563, 7.647], [6.99, 0.223, 10.767], [9.539, 5.99, 7.252], [3.376, 6.123, 7.872], [2.846, 8.569, 12.263], [8.363, 4.508, 10.59], [9.103, 8.836, 6.393], [2.781, 10.05, 11.723], [0.2, 1.56, 9.372], [10.342, 3.314, 7.292], [10.315, 1.21, 11.979], [5.362, 6.305, 13.382], [9.23, 7.217, 6.208], [2.513, 2.36, 13.25], [5.742, 0.606, 11.715], [5.182, 5.081, 14.418], [9.224, 4.207, 9.27], [0.141, 0.503, 10.604], [4.172, 0.146, 9.25], [2.589, 6.966, 11.872], [4.389, 4.39, 10.17], [8.716, 6.042, 10.925], [6.674, 6.289, 12.47], [7.952, 7.108, 11.863], [7.96, 9.428, 8.488], [2.931, 3.111, 11.863], [9.528, 9.855, 10.401], [6.523, 4.466, 5.996], [3.907, 4.44, 5.859], [3.986, 0.092, 6.105], [7.973, 9.565, 10.109], [1.427, 7.761, 6.03], [8.323, 10.082, 7.061], [8.644, 5.992, 16.612], [2.317, 6.906, 10.229], [5.176, 6.732, 6.097], [1.083, 5.178, 8.683], [6.45, 5.825, 8.214], [5.37, 0.556, 8.244], [7.559, 1.999, 18.654], [9.408, 2.892, 18.799], [7.503, 4.288, 20.899], [5.789, 0.981, 18.964], [4.238, 0.494, 14.886], [4.249, 3.31, 17.462], [7.504, 8.069, 22.278], [0.508, 6.822, 20.697], [4.003, 4.294, 20.909], [5.754, 5.404, 21.182], [4.002, 8.072, 22.284], [7.068, 8.556, 17.991], [5.754, 0.16, 21.191], [0.503, 4.293, 20.908], [9.253, 1.523, 22.671], [5.296, 7.645, 14.341], [2.252, 1.528, 22.678], [4.003, 2.824, 22.302], [5.754, 1.525, 22.668], [0.597, 6.887, 18.448], [7.57, 6.619, 18.367], [4.237, 8.281, 17.127], [2.254, 9.22, 22.715], [2.253, 3.972, 22.722], [4.036, 6.354, 12.389], [0.348, 10.466, 17.208], [9.25, 3.968, 22.72], [0.506, 9.547, 20.898], [3.996, 1.574, 20.715], [3.45, 0.74, 16.852], [2.252, 6.777, 22.662], [2.268, 0.281, 19.036], [7.502, 1.57, 20.713], [1.049, 2.816, 13.702], [9.319, 5.553, 19.026], [5.725, 5.868, 19.118], [3.582, 5.614, 16.752], [5.578, 4.408, 16.315], [9.07, 0.421, 19.072], [3.991, 6.823, 20.698], [8.903, 9.663, 17.411], [0.505, 8.07, 22.283], [5.756, 9.216, 22.71], [2.254, 0.166, 21.196], [7.504, 9.543, 20.892], [5.779, 10.269, 15.819], [9.521, 8.078, 18.414], [4.002, 9.547, 20.899], [6.189, 8.406, 16.099], [0.503, 2.823, 22.303], [3.901, 1.622, 18.576], [9.255, 6.773, 22.65], [0.504, 1.583, 18.551], [9.253, 5.404, 21.182], [2.253, 5.41, 21.187], [3.989, 6.788, 18.458], [8.037, 1.158, 16.806], [5.756, 3.97, 22.721], [0.67, 5.403, 16.991], [1.095, 7.907, 16.411], [5.752, 6.776, 22.649], [0.505, 1.575, 20.716], [7.503, 2.821, 22.299], [2.312, 5.512, 19.022], [2.259, 8.043, 18.715], [9.252, 9.213, 22.708], [2.907, 9.496, 15.127], [9.437, 4.204, 17.212], [9.255, 0.16, 21.192], [8.876, 3.311, 15.377], [7.502, 6.816, 20.695], [2.266, 4.125, 17.494], [3.536, 2.386, 14.482], [9.605, 2.517, 13.259], [6.249, 2.662, 15.448], [2.929, 7.189, 14.945], [1.544, 6.544, 13.02], [8.277, 8.741, 15.714], [2.207, 2.792, 18.974], [2.265, 9.524, 17.208], [1.596, 10.251, 10.676], [9.755, 7.104, 14.946], [0.675, 2.907, 16.981]]}, "structure_after_r2SCAN": {"cell_angstrom": [10.5, 10.5, 28.0], "elements": "O O Si Si Si Si O Si O O O Si O O O O O O O O Si Si Si Si O O O O O O O Si O O O O O O Si O Si O O O Si Si Si Si O O Si Si Si O O O Si O O O O O O Si Si Si O O O O O O Hf O O O Hf O Hf O O Hf Hf O Hf O O O O Hf O Hf Hf O O O O O O O O O O O O O O O O Hf O O Hf Hf O Hf O O O O Hf Hf Hf O Hf Hf Hf Hf O O O O O O Hf O O O O Hf Hf O O Hf O Zr O Pm O O O Zr O Pm O", "tags": "01000011111001110101001001000010001001101101101111101111101100010011000011211122222122212221112211222121211111121222211212121221121122211211212111111111111", "positions_angstrom": [[1.488, 1.186, 7.078], [3.6, 1.696, 9.651], [5.208, 3.607, 6.422], [2.001, 6.512, 8.643], [0.108, 1.765, 7.772], [2.524, 10.424, 6.852], [8.79, 3.781, 11.856], [7.824, 1.953, 15.182], [6.462, 6.302, 16.41], [2.839, 0.743, 12.785], [7.453, 3.774, 17.363], [10.142, 4.735, 8.072], [2.964, 9.984, 8.371], [7.376, 8.388, 10.825], [4.422, 10.113, 10.777], [8.286, 1.26, 13.798], [0.076, 7.246, 5.278], [5.568, 0.124, 13.029], [6.92, 10.474, 6.291], [5.373, 2.196, 11.369], [5.449, 0.636, 6.624], [6.545, 5.991, 6.564], [4.06, 2.906, 10.676], [3.738, 6.014, 6.287], [5.057, 3.62, 8.039], [6.851, 4.139, 10.043], [7.717, 6.801, 5.808], [5.443, 2.107, 5.945], [2.614, 6.814, 5.454], [1.752, 9.341, 5.92], [8.554, 7.327, 13.007], [5.653, 4.68, 9.102], [9.348, 0.839, 7.263], [1.266, 7.563, 7.647], [7.101, 0.385, 10.653], [9.539, 5.99, 7.252], [3.376, 6.123, 7.872], [2.962, 8.564, 12.218], [8.345, 4.536, 10.511], [9.103, 8.836, 6.393], [2.872, 10.059, 11.708], [0.251, 1.541, 9.356], [10.342, 3.314, 7.292], [10.436, 1.221, 11.929], [5.343, 6.184, 13.148], [9.23, 7.217, 6.208], [2.564, 2.402, 13.206], [5.855, 0.692, 11.62], [5.467, 4.921, 14.116], [9.254, 4.156, 9.256], [0.226, 0.477, 10.576], [4.172, 0.146, 9.25], [2.485, 7.007, 11.871], [4.388, 4.436, 10.154], [8.579, 6.126, 10.64], [6.358, 6.265, 11.912], [7.765, 7.064, 11.677], [7.96, 9.428, 8.488], [2.931, 3.147, 11.805], [9.594, 9.841, 10.372], [6.523, 4.466, 5.996], [3.907, 4.44, 5.859], [3.986, 0.092, 6.105], [8.024, 9.64, 10.089], [1.427, 7.761, 6.03], [8.323, 10.082, 7.061], [8.93, 5.989, 16.283], [2.271, 6.921, 10.228], [5.176, 6.732, 6.097], [1.083, 5.178, 8.683], [6.45, 5.825, 8.214], [5.37, 0.556, 8.244], [7.777, 1.987, 18.366], [9.624, 2.878, 18.488], [7.732, 4.272, 20.586], [6.014, 0.968, 18.668], [4.446, 0.565, 14.75], [4.493, 3.331, 17.251], [7.733, 8.053, 21.965], [0.738, 6.806, 20.383], [4.233, 4.278, 20.595], [5.984, 5.389, 20.869], [4.231, 8.056, 21.97], [7.285, 8.511, 17.655], [5.983, 0.145, 20.877], [0.733, 4.277, 20.595], [9.483, 1.507, 22.358], [5.406, 7.531, 14.087], [2.482, 1.512, 22.365], [4.233, 2.808, 21.989], [5.983, 1.509, 22.355], [0.813, 6.855, 18.13], [7.809, 6.59, 18.042], [4.436, 8.201, 16.785], [2.483, 9.204, 22.402], [2.483, 3.957, 22.408], [3.796, 6.218, 12.502], [0.567, 10.443, 16.931], [9.479, 3.952, 22.407], [0.736, 9.531, 20.585], [4.225, 1.559, 20.402], [3.672, 0.738, 16.645], [2.481, 6.762, 22.348], [2.482, 0.28, 18.754], [7.731, 1.554, 20.4], [1.105, 2.88, 13.646], [9.556, 5.516, 18.697], [5.942, 5.848, 18.784], [3.813, 5.594, 16.396], [5.79, 4.386, 16.053], [9.288, 0.417, 18.769], [4.221, 6.807, 20.384], [9.123, 9.631, 17.144], [0.735, 8.054, 21.97], [5.985, 9.2, 22.397], [2.483, 0.15, 20.883], [7.733, 9.527, 20.579], [5.978, 10.209, 15.592], [9.727, 8.038, 18.14], [4.231, 9.532, 20.585], [6.44, 8.354, 15.755], [0.733, 2.807, 21.99], [4.133, 1.651, 18.324], [9.484, 6.757, 22.337], [0.718, 1.576, 18.246], [9.483, 5.388, 20.869], [2.482, 5.394, 20.874], [4.196, 6.754, 18.159], [8.216, 1.087, 16.538], [5.986, 3.954, 22.408], [0.912, 5.365, 16.673], [1.288, 7.894, 16.146], [5.981, 6.76, 22.336], [0.735, 1.559, 20.402], [7.733, 2.805, 21.986], [2.546, 5.483, 18.688], [2.479, 8.021, 18.428], [9.482, 9.198, 22.395], [3.12, 9.541, 14.914], [9.666, 4.179, 16.904], [9.484, 0.144, 20.878], [8.953, 3.228, 15.13], [7.731, 6.801, 20.381], [2.487, 4.088, 17.142], [3.602, 2.466, 14.419], [9.676, 2.569, 13.138], [6.32, 2.512, 15.24], [3.127, 7.276, 14.796], [1.364, 6.767, 13.009], [8.537, 8.772, 15.419], [2.401, 2.79, 18.646], [2.47, 9.522, 16.97], [1.668, 10.207, 10.67], [9.97, 7.151, 14.662], [0.872, 2.867, 16.655]]}, "notes_on_the_results": {"known_limit": "Where our DFT code holds a lanthanide's 4f shell in the core, it uses pslibrary's PAW files with an added f projector. That projector was set by agreement with VASP, so a repeat in VASP isn't wholly independent. "}, "run_times": ["melt and quench of 2 cells with the learned potential PET-MAD, 64 runs (155 atoms): 2,363 to 4,359 s each on 4 vCPUs (AMD EPYC, Intel Xeon).", "r²SCAN relaxation in our DFT code, 127 runs (155 atoms): 109 to 729 s each on 16 vCPUs (AMD EPYC, Intel Xeon).", "HSE06 single point in our DFT code, 4 runs (155 atoms): 402 to 594 s each on 16 vCPUs (AMD EPYC)."]}